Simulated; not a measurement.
{"formula": "Ag4InGa", "space_group": "Cmcm", "property": "plasma frequency and Fermi velocity", "method": {"name": "r²SCAN", "program": "The DFT code and BoltzTraP2 26.3.1", "known_error": "In our tests on 28 metals, its plasma frequencies missed the measured ones by 13% in the median and were mostly too high, most of all in the magnets Fe and FeSn, at 1.7 and 2.6 times the measured."}, "notes": ["BoltzTraP2 interpolated the bands from 5579 irreducible k-points. The sums over the Fermi surface are at 300 K, without spin–orbit coupling. The plasma frequency is Drude's, unscreened. All electrons are taken to have one mean free path λ, which isn't calculated. Correlations that make electrons heavier are left out."], "values": {"plasma_frequency_eV": 6.0, "rms_fermi_velocity_1e5_m_per_s": 10.8, "resistivity_times_mean_free_path_1e-16_ohm_m2": 15.4, "lowest_plasma_frequency_eV": 5.33, "highest_plasma_frequency_eV": 6.66, "resistivity_times_mean_free_path_along_best_axis_1e-16_ohm_m2": 12.5, "resistivity_times_mean_free_path_along_worst_axis_1e-16_ohm_m2": 19.5}, "structure": {"cell": {"a": 8.641, "b": 11.045, "c": 4.545}, "sites": [["Ag", "8g", 0.1649, 0.1693, 0.25], ["Ag", "8g", 0.1706, 0.4267, 0.25], ["In", "4c", 0, 0.6765, 0.25], ["Ga", "4c", 0, 0.9362, 0.25]], "relaxed_in": "r²SCAN", "starting_structure": "a calculated one from the Alexandria database"}, "ground_state": {"method": "r²SCAN", "program": "dft", "energy_above_hull_meV_per_atom": 41, "magnetic_order": "none"}, "notes_on_the_results": {"notes": ["The plasma frequency is 6.66 eV along c, 5.94 along b and 5.33 along a, with a root mean square of 6.00. On their own k-mesh, these sums have 0.22 states per eV and atom at the Fermi level.", "The resistivity times λ is 12.5 × 10⁻¹⁶ Ω m² along c, 15.8 along b and 19.5 along a, with a harmonic mean of 15.4.", "The remaining notes are on the crystal's structure and ground state.", "The crystal's relaxation began in space group C2/c with 12 atoms in the primitive cell, and ended within 0.03 Å of the higher symmetry of space group Cmcm."]}, "run_times": {"this_property": ["r²SCAN single point with band energies, 17 runs (12 atoms, 216 k-points): from 7 s (bands at 100 k-points) to 84 s (bands at 732 k-points) on 16 vCPUs, summing to 10 min.", "BoltzTraP2, band interpolation and Boltzmann transport, 4 runs (12 atoms, 6 bands): from 7 s (100 irreducible k-points) to 22 s (1,957 irreducible k-points) on 4 vCPUs (AMD EPYC), summing to 50 s.", "BoltzTraP2, band interpolation and Boltzmann transport (12 atoms, 6 bands, 5,579 irreducible k-points): 87 s on 32 vCPUs (Intel Xeon).", "Together these used 3.6 vCPU-hours."]}}